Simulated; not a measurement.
{"formula": "BaSrAg2Te2F2", "space_group": "P4mm", "property": "Raman spectrum", "method": {"name": "harmonic modes at Γ, from force constants, Born charges and Raman tensors by perturbation theory in r²SCAN, with Placzek's formula for a powder's areas at 532 nm and 300 K, off resonance", "program": "The DFT code, with our own scripts for the modes, their symmetries and their areas", "known_error": "In our tests on 40 insulators, half of 110 measured Raman lines were met within 1.4%, and nine in ten within 7%; the line of largest area was the one that is measured strongest in 8 of 10 crystals (whose spectra we took from memory), and no efficiency was set against a measured one."}, "notes": ["Strongest means of largest area. Widths aren't calculated, and a narrow line may stand taller.", "Only a few kinds of bond are examined in naming a mode's motion, so it may also stretch others.", "Stability away from Γ wasn't calculated.", "The values leave out spin–orbit coupling.", "The remaining notes are on the crystal's structure and ground state.", "r²SCAN puts Cu's and Ag's filled d levels too high, so such a compound's gap is typically 0.6 to 1.1 eV too narrow, and can close.", "With spin–orbit coupling a gap in r²SCAN is usually too narrow, so it needn't be nearer the real one than the gap without."], "caution": "Some of these results are doubtful; see the notes after them.", "structure": {"cell": {"a": 4.439, "c": 9.715}, "sites": [["Ag", "2c", 0.5, 0, 0], ["Ba", "1a", 0, 0, 0.3634], ["Sr", "1b", 0.5, 0.5, 0.6436], ["Te", "1a", 0, 0, 0.8091], ["Te", "1b", 0.5, 0.5, 0.1925], ["F", "2c", 0.5, 0, 0.5159]], "relaxed_in": "r²SCAN", "starting_structure": "a calculated one from the Open Quantum Materials Database"}, "values": {"lines_allowed_by_symmetry": 14, "strongest_line_cm-1": 71, "strongest_line_percent_of_area": 43, "strongest_line_efficiency_1e-9_per_cm_per_sr": 590, "total_efficiency_1e-9_per_cm_per_sr": 1400, "lines": [{"frequency_cm-1": 43, "symmetry": "E", "area_percent_of_strongest": null, "kinetic_energy_and_motion": "Ag 59%, Te 36%"}, {"frequency_cm-1": 53, "symmetry": "E", "area_percent_of_strongest": 4, "kinetic_energy_and_motion": "Ag 61%, Ba 18%"}, {"frequency_cm-1": 70, "symmetry": "A1", "area_percent_of_strongest": 6, "kinetic_energy_and_motion": "Ba 37%, Sr 24%, Ag 22%"}, {"frequency_cm-1": 71, "symmetry": "B1", "area_percent_of_strongest": 100, "kinetic_energy_and_motion": "Ag 100%"}, {"frequency_cm-1": 93, "symmetry": "E", "area_percent_of_strongest": 2, "kinetic_energy_and_motion": "Te 58%, Sr 27%"}, {"frequency_cm-1": 94, "symmetry": "E", "area_percent_of_strongest": 3, "kinetic_energy_and_motion": "Ba 31%, Ag 27%, Sr 23%"}, {"frequency_cm-1": 111, "symmetry": "A1", "area_percent_of_strongest": 20, "kinetic_energy_and_motion": "Te 55%, Ag 22%, Sr 17%"}, {"frequency_cm-1": 114, "symmetry": "A1", "area_percent_of_strongest": 21, "kinetic_energy_and_motion": "Te 54%, Ag 25%"}, {"frequency_cm-1": 118, "symmetry": "E", "area_percent_of_strongest": 5, "kinetic_energy_and_motion": "Te 52%, Ba 20%"}, {"frequency_cm-1": 139, "symmetry": "A1", "area_percent_of_strongest": 26, "kinetic_energy_and_motion": "Te 38%, Sr 36%, Ba 26%"}, {"frequency_cm-1": 193, "symmetry": "E", "area_percent_of_strongest": "<1", "kinetic_energy_and_motion": "F 86%; stretches Sr–F"}, {"frequency_cm-1": 206, "symmetry": "B1", "area_percent_of_strongest": 41, "kinetic_energy_and_motion": "F 100%; stretches Ba–F and Sr–F"}, {"frequency_cm-1": 240, "symmetry": "E", "area_percent_of_strongest": 4, "kinetic_energy_and_motion": "F 98%; stretches Ba–F"}, {"frequency_cm-1": 251, "symmetry": "A1", "area_percent_of_strongest": 1, "kinetic_energy_and_motion": "F 88%; stretches Ba–F and Sr–F"}], "optical_modes_by_where_symmetry_allows_them": {"Raman": "2B1", "Raman and infrared": "5A1 + 7E"}, "mean_electronic_permittivity": 5.68}, "ground_state": {"method": "r²SCAN", "program": "dft", "energy_above_hull_meV_per_atom": 7, "magnetic_order": "none"}, "notes_on_the_results": {"notes": ["Its lines under 50 cm⁻¹ aren't counted among the strongest, in the shares or in the efficiencies. They lie close to the laser's own line, and their areas go nearly as the inverse square of an unsure frequency. As calculated, and in percent of the strongest line above 50 cm⁻¹, the area is 100 at 43 cm⁻¹.", "In the vibration at 71 cm⁻¹, with the largest move of an atom taken as 0.1 Å, the first-order changes of length include −0.06 to +0.06 Å for Ag–Te (2.89 to 2.90 Å long).", "For the three strongest lines above 50 cm⁻¹, the sites with at least 15% of the kinetic energy are: Ag (100%) in the B1 line at 71 cm⁻¹; F (100%) in the B1 line at 206 cm⁻¹; Sr (36%), Ba (26%), Te2 (20%) and Te1 (18%) in the A1 line at 139 cm⁻¹. An element's sites are numbered in the structure's order.", "With a least direct gap of only 1.92 eV in r²SCAN, the Raman strengths are rough, and in our test a gap of 1.2 eV gave ZnO the wrong strongest line. They grow fast as a gap narrows, so any error in the gap shows in them, and a laser of 2.33 eV that is near the real gap, or above it, gives other strengths, by resonance.", "Polar modes are given at their transverse frequencies, with only the Raman area that is scattered within about 15 cm⁻¹ of those. Their longitudinal and oblique waves scatter at other frequencies, up to 326 cm⁻¹, and are left out of the lines, the total and the shares."]}, "run_times": {"this_property": ["r²SCAN DFPT Γ-point phonons, permittivity and Born charges with their ground state (8 atoms, 72 k-points, 200-point k-mesh for the density and further k-points of its own for the field's response): 34 s on 16 vCPUs (AMD EPYC).", "r²SCAN DFPT Raman tensors and χ⁽²⁾ with their ground state (8 atoms, 75 k-points, 256-point k-mesh for the density and further k-points of its own for the field's response): 4.1 min on 16 vCPUs (Intel Xeon).", "Together these used 75 vCPU-minutes."]}}